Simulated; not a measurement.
{"series": "Capture at the levels of Ge_Si–O_N in β-Si₃N₄", "what_changes": "the charge", "about": "These values are gathered from the members' own records, and the series may have further members that aren't given here. A pair of members is compared in the methods that have both. The methods disagree on it if two put it in opposite orders, each by more than any stated margin, and it's otherwise too close to tell if one is within that margin. Signs are counted likewise. A percentage is null where the mean size is within the margin. Agreement between methods doesn't show that they're right.", "quantities": [{"quantity": "the level above the valence band, in eV", "methods_and_checks": ["DFT, in supercells of 120 to 224 sites, with the screened hybrid HSE06, r²SCAN with 1/ε∞ of exact exchange (DD-r²SCAN), the middle-range hybrid HISS and plain r²SCAN. Each has its own band edges and its own curves, along the line between the two charges' minima. A small v is a vacancy. HSE06's levels passed their lab check, missing 55 measured ones, mostly in Si, Ge and GaN, by 0.13 eV on average (10% of the gap), while HISS's and r²SCAN's failed it. HSE06's differences within a host missed by 0.14 eV, nearly their own mean size, its only three in oxides were about 0.4 eV too shallow, and no gate oxide or silicon nitride was checked."], "members": [{"member": "(+1/0)", "note": "It lies on site 1 of N's 2 kinds (3 Si at a mean 1.73 Å in the crystal). 0 is never the stable charge. Its own record has further notes. In Ge_Si–O_N(0), Ge has left its site.", "HSE06": 3.29, "DD-r²SCAN": 3.79, "HISS": 3.89, "r²SCAN": 2.54}, {"member": "(0/-1)", "note": "It lies on site 1 of N's 2 kinds (3 Si at a mean 1.73 Å in the crystal). 0 is never the stable charge. Its own record has further notes. In Ge_Si–O_N(0), Ge has left its site. In Ge_Si–O_N(-1), Ge has left its site.", "HSE06": 2.66, "DD-r²SCAN": 3.33, "HISS": 3.28, "r²SCAN": 2.03}], "agreement": {"margin": 0.03, "all methods": {"on_each_member's_sign": {"agree": 2, "disagree": 0}, "on_each_pair's_order": {"disagree": 0}}, "DD-r²SCAN against HSE06": {"on_each_member's_sign": {"agree": 2, "disagree": 0}, "on_each_pair's_order": {"disagree": 0}, "mean_difference": 0.585, "mean_absolute_difference_as_percent_of_the_mean_size": 19.7, "mean_absolute_difference_in_changes_between_members_as_percent_of_their_mean_size": 27.0}, "HISS against HSE06": {"on_each_member's_sign": {"agree": 2, "disagree": 0}, "on_each_pair's_order": {"disagree": 0}, "mean_difference": 0.61, "mean_absolute_difference_as_percent_of_the_mean_size": 20.5, "mean_absolute_difference_in_changes_between_members_as_percent_of_their_mean_size": 3.2}, "r²SCAN against HSE06": {"on_each_member's_sign": {"agree": 2, "disagree": 0}, "on_each_pair's_order": {"disagree": 0}, "mean_difference": -0.69, "mean_absolute_difference_as_percent_of_the_mean_size": 23.2, "mean_absolute_difference_in_changes_between_members_as_percent_of_their_mean_size": 19.0}}}, {"quantity": "the mean of the two charges' relaxation energies, in eV", "methods_and_checks": ["DFT, in supercells of 120 to 224 sites, with the screened hybrid HSE06, r²SCAN with 1/ε∞ of exact exchange (DD-r²SCAN), the middle-range hybrid HISS and plain r²SCAN. Each has its own band edges and its own curves, along the line between the two charges' minima. A small v is a vacancy. These missed their lab check: 20 in HSE06, mostly in GaN, were too large by 0.17 eV on average (53% of their mean), as an offset and not a factor, though changes within a host were good to 28%."], "members": [{"member": "(+1/0)", "note": "It lies on site 1 of N's 2 kinds (3 Si at a mean 1.73 Å in the crystal). 0 is never the stable charge. Its own record has further notes. In Ge_Si–O_N(0), Ge has left its site.", "HSE06": 2.32, "DD-r²SCAN": 2.48, "HISS": 2.52, "r²SCAN": 2.25}, {"member": "(0/-1)", "note": "It lies on site 1 of N's 2 kinds (3 Si at a mean 1.73 Å in the crystal). 0 is never the stable charge. Its own record has further notes. In Ge_Si–O_N(0), Ge has left its site. In Ge_Si–O_N(-1), Ge has left its site.", "HSE06": 1.21, "DD-r²SCAN": 1.27, "HISS": 1.33, "r²SCAN": 1.14}], "agreement": {"margin": 0.03, "all methods": {"on_each_member's_sign": {"agree": 2, "disagree": 0}, "on_each_pair's_order": {"disagree": 0}}, "DD-r²SCAN against HSE06": {"on_each_member's_sign": {"agree": 2, "disagree": 0}, "on_each_pair's_order": {"disagree": 0}, "mean_difference": 0.11, "mean_absolute_difference_as_percent_of_the_mean_size": 6.2, "mean_absolute_difference_in_changes_between_members_as_percent_of_their_mean_size": 9.0}, "HISS against HSE06": {"on_each_member's_sign": {"agree": 2, "disagree": 0}, "on_each_pair's_order": {"disagree": 0}, "mean_difference": 0.16, "mean_absolute_difference_as_percent_of_the_mean_size": 9.1, "mean_absolute_difference_in_changes_between_members_as_percent_of_their_mean_size": 7.2}, "r²SCAN against HSE06": {"on_each_member's_sign": {"agree": 2, "disagree": 0}, "on_each_pair's_order": {"disagree": 0}, "mean_difference": -0.07, "mean_absolute_difference_as_percent_of_the_mean_size": 4.0, "mean_absolute_difference_in_changes_between_members_as_percent_of_their_mean_size": 0.0}}}, {"quantity": "the classical barrier to capturing an electron, in eV, where the level is in the gap and the curves give one under 2.5", "methods_and_checks": ["DFT, in supercells of 120 to 224 sites, with the screened hybrid HSE06, r²SCAN with 1/ε∞ of exact exchange (DD-r²SCAN), the middle-range hybrid HISS and plain r²SCAN. Each has its own band edges and its own curves, along the line between the two charges' minima. A small v is a vacancy. These missed their lab check: half of 16 in HSE06 were 0.12 to 2.3 eV where the measured activation energy is under 0.09, so a high one doesn't show that the real capture is slow."], "members": [{"member": "(+1/0)", "note": "It lies on site 1 of N's 2 kinds (3 Si at a mean 1.73 Å in the crystal). 0 is never the stable charge. Its own record has further notes. In Ge_Si–O_N(0), Ge has left its site. HSE06's, DD-r²SCAN's, HISS's and r²SCAN's rest on an extended curve.", "DD-r²SCAN": 0.05}, {"member": "(0/-1)", "note": "It lies on site 1 of N's 2 kinds (3 Si at a mean 1.73 Å in the crystal). 0 is never the stable charge. Its own record has further notes. In Ge_Si–O_N(0), Ge has left its site. In Ge_Si–O_N(-1), Ge has left its site."}]}, {"quantity": "the classical barrier to capturing a hole, in eV, where the level is in the gap and the curves give one under 2.5", "methods_and_checks": ["DFT, in supercells of 120 to 224 sites, with the screened hybrid HSE06, r²SCAN with 1/ε∞ of exact exchange (DD-r²SCAN), the middle-range hybrid HISS and plain r²SCAN. Each has its own band edges and its own curves, along the line between the two charges' minima. A small v is a vacancy. These missed their lab check: half of 16 in HSE06 were 0.12 to 2.3 eV where the measured activation energy is under 0.09, so a high one doesn't show that the real capture is slow."], "members": [{"member": "(+1/0)", "note": "It lies on site 1 of N's 2 kinds (3 Si at a mean 1.73 Å in the crystal). 0 is never the stable charge. Its own record has further notes. In Ge_Si–O_N(0), Ge has left its site.", "r²SCAN": 0.02}, {"member": "(0/-1)", "note": "It lies on site 1 of N's 2 kinds (3 Si at a mean 1.73 Å in the crystal). 0 is never the stable charge. Its own record has further notes. In Ge_Si–O_N(0), Ge has left its site. In Ge_Si–O_N(-1), Ge has left its site. r²SCAN's rests on an extended curve."}]}]}